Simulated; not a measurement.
{"formula": "CaAgGa2Al2", "space_group": "P-3m1", "property": "relaxed structure and formation energy", "method": {"name": "r²SCAN", "program": "dft", "known_error": "On alloys and other crystals with few anions or none in our tests, it missed measured formation enthalpies by 0.05 eV per atom and volumes by 1.5% on average. Its competing phases and elements may have used any of our builds. Put on one zero, their energies agreed within 0.13 meV per atom in nine of ten, but about one magnetic run in fifty ended in another state."}, "notes": ["The hull is built from a list of measured and predicted phases of these elements, in the same method. Most of those were relaxed by a learned potential and then loosely by DFT, which in a few left the potential's cell as it was.", "In our tests the cohesive energies of 22 transition metals missed by 0.4 eV per atom on average, and a compound carries its elements' errors in proportion.", "The states at the Fermi level are averaged over about 0.1 eV.", "The formation energy is relative to fcc Ca, fcc Ag, α-Ga and fcc Al.", "Our list of phases has no other structure of this formula, so none was compared."], "values": {"formation_energy_eV_per_atom": -0.222, "energy_above_hull_meV_per_atom": 124, "cohesive_energy_eV_per_atom": 3.19, "band_gap_eV": 0.0, "states_at_fermi_level_per_eV_per_atom": 0.29, "unenhanced_sommerfeld_coefficient_mJ_per_K2_per_mol_of_atoms": 0.69, "density_g_per_cm3": 4.89, "volume_Å3_per_atom": 19.32, "magnetic_order": "none", "dimensions_of_bonding": 3, "is_polar": false, "nearest_neighbours_Å": {"Ga–Al": 2.57, "Ag–Al": 2.85, "Ca–Ga": 3.07}, "neighbours": {"Ca": "6 Ga at 3.07 Å, 6 Al at 3.34 Å and 2 Ag at 3.49 Å", "Ag": "6 Al at 2.85 Å, 6 Ga at 3.08 Å and 2 Ca at 3.49 Å", "Ga": "4 Al (3 at 2.57 and 1 at 3.06 Å), 3 Ca at 3.07 Å and 3 Ag at 3.08 Å", "Al": "4 Ga (3 at 2.57 and 1 at 3.06 Å), 3 Ag at 2.85 Å and 3 Ca at 3.34 Å"}, "shortest_distances_of_other_pairs_Å": {"Al–Al": 3.64}, "lowest_mixture_of_other_formulas": [{"formula": "CaGa2Al2", "space_group": "I4/mmm", "share_of_atoms": 0.625, "formation_energy_eV_per_atom": -0.405, "structure_is_from": "the Materials Project"}, {"formula": "CaAgGa2Al", "space_group": "I-4m2", "share_of_atoms": 0.208, "formation_energy_eV_per_atom": -0.398, "structure_is_from": "Alexandria"}, {"formula": "Ag3Al", "space_group": "R3", "share_of_atoms": 0.167, "formation_energy_eV_per_atom": -0.064, "structure_is_from": "the Materials Project"}], "energy_above_that_mixture_meV_per_atom": 124}, "structure": {"cell": {"a": 4.378, "c": 6.984}, "sites": [["Ca", "1a", 0, 0, 0], ["Ag", "1b", 0, 0, 0.5], ["Ga", "2d", "1/3", "2/3", 0.2489], ["Al", "2d", "1/3", "2/3", 0.6875]], "relaxed_in": "r²SCAN", "before_relaxation": {"source": "a calculated one from the Alexandria database", "space_group": "P-3m1", "cell": {"a": 4.453, "c": 6.856}, "sites": [["Ca", "1a", 0, 0, 0], ["Ag", "1b", 0, 0, 0.5], ["Ga", "2d", "1/3", "2/3", 0.244], ["Al", "2d", "1/3", "2/3", 0.6947]]}}, "notes_on_the_results": {"notes": ["DFT reaches this structure both by itself and after a learned potential has taken the relaxation's first steps. No distortion of lower symmetry was looked for, except any that an order of spins or orbitals brings, so the crystal may be unstable against one.", "No moments survive from a start with parallel spins."]}, "run_times": {"relaxation_and_ground_state": ["The learned potential PET-MAD, first guess at the structure, which DFT may not use (6 atoms): 10 s on 4 vCPUs (AMD EPYC).", "r²SCAN single point, 5 runs (6 atoms): from 6 s (108 k-points, spin-polarised) to 15 s (847 k-points) on 4 vCPUs, summing to 48 s.", "r²SCAN relaxation, 2 runs (6 atoms): 12 s (144 k-points, 5 steps) and 22 s (450 k-points, 7 steps) on 4 vCPUs (Intel Xeon).", "r²SCAN single point with band energies (6 atoms, 450 k-points, bands at 254 k-points): 16 s on 4 vCPUs (AMD EPYC).", "Together these used 7.2 vCPU-minutes."]}}